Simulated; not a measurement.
{"series": "A molecule breaks one of a surface atom's bonds (the etchant: NH₃; the proton's relay: none; the atom's end groups: F; the atom's bonds to the solid: 3; the kind of bond: an end group's)", "what_changes": "the surface and its site", "about": "These values are gathered from the members' own records, and the series may have further members that aren't given here. A pair of members is compared in the methods that have both. The methods disagree on it if two put it in opposite orders, each by more than any stated margin, and it's otherwise too close to tell if one is within that margin. Signs are counted likewise. A percentage is null where the mean size is within the margin. Agreement between methods doesn't show that they're right.", "quantities": [{"quantity": "the barrier from the lowest earlier minimum on the surface to the saddle, in eV", "methods_and_checks": [{"for": ["Ge(100)-(2×1), with one F on each dimer atom; site 1; (*Ge)₂(*GeF)GeF; bond to F", "Si(100)-(2×1), with one F on each dimer atom; site 1; (*Si)₂(*SiF)SiF; bond to F"], "about": "Plane-wave PAW DFT on slabs in VASP 6.6.1, with no zero-point terms. A learned potential proposed the structures, r²SCAN+rVV10 converged them, and any other method is a single point on those. Where 17 saddles from the same search were set against experiments, mostly for small molecules on silicon and metals, r²SCAN+rVV10's energy from the gas was off by 0.38 eV on average (70% of their mean size), and too low in 16. Against seven measured activation energies of eliminations from silanes, halodisilanes and germanes in the gas, r²SCAN+rVV10 with zero-point terms was off by 0.18 eV on average (8%), and missed our mark on the changes between like reactions (0.28 eV off, or about 100% of their mean size). On those molecules ωB97M-V (7%) and CCSD(T) (5%) met our marks. The highest step of one atom's removal didn't predict the measured activation energies of eight whole etches of Si and SiO₂, and missed our mark. Three of those, all by halogens or their atoms, had a stage for which no path to a stable product was found, and the other five were off by 0.8 eV on average (about 80%). These checks, and any counts of repeated searches, are from calculations in our DFT code, another code. The quickest 26 of 28 steps that were searched afresh in both codes had the same sort of outcome, though in one a search found only a part of the path. Their r²SCAN+rVV10 barriers and other energies differed by a mean 0.018 eV (under 2%), and by at most 0.05 eV but for two reaction energies (0.13 and 0.28 eV), whose searches probably found different products. The other 2 weren't compared. RPBE has no dispersion term, so can put a state that dispersion binds, as it does a large adsorbed molecule, far too high. The methods' agreement is therefore also counted without it. A value “on a cluster” is a hybrid's on the slab, corrected to the named method on a cluster that is cut from it, and so isn't independent of that hybrid's."}, {"for": ["Si(110), with one F on each top Si atom; site 1; (*Si)(*SiF)₂SiF; bond to F", "Si(111), with one F on each top Si atom; site 1; (*Si)₃SiF; bond to F"], "about": "Plane-wave PAW DFT on slabs in VASP 6.6.1, with no zero-point terms. A learned potential proposed the structures, r²SCAN+rVV10 converged them, and any other method is a single point on those. Where 17 saddles from the same search were set against experiments, mostly for small molecules on silicon and metals, r²SCAN+rVV10's energy from the gas was off by 0.38 eV on average (70% of their mean size), and too low in 16. Against seven measured activation energies of eliminations from silanes, halodisilanes and germanes in the gas, r²SCAN+rVV10 with zero-point terms was off by 0.18 eV on average (8%), and missed our mark on the changes between like reactions (0.28 eV off, or about 100% of their mean size). On those molecules ωB97M-V (7%) and CCSD(T) (5%) met our marks. The highest step of one atom's removal didn't predict the measured activation energies of eight whole etches of Si and SiO₂, and missed our mark. Three of those, all by halogens or their atoms, had a stage for which no path to a stable product was found, and the other five were off by 0.8 eV on average (about 80%). These checks, and any counts of repeated searches, are from calculations in our DFT code, another code. The quickest 26 of 28 steps that were searched afresh in both codes had the same sort of outcome, though in one a search found only a part of the path. Their r²SCAN+rVV10 barriers and other energies differed by a mean 0.018 eV (under 2%), and by at most 0.05 eV but for two reaction energies (0.13 and 0.28 eV), whose searches probably found different products. The other 2 weren't compared. RPBE has no dispersion term, so can put a state that dispersion binds, as it does a large adsorbed molecule, far too high. The methods' agreement is therefore also counted without it."}], "members": [{"member": "Ge(100)-(2×1), with one F on each dimer atom; site 1; (*Ge)₂(*GeF)GeF; bond to F", "note": "Its own record lists a doubt.", "r²SCAN+rVV10": 0.45, "HSE06-D3(BJ)": 0.41, "rev-vdW-DF2": 0.49, "RPBE": 0.44, "ωB97M-V on a cluster": 0.38}, {"member": "Si(100)-(2×1), with one F on each dimer atom; site 1; (*Si)₂(*SiF)SiF; bond to F", "r²SCAN+rVV10": 0.72, "HSE06-D3(BJ)": 0.69, "rev-vdW-DF2": 0.56, "RPBE": 0.78, "ωB97M-V on a cluster": 0.63}, {"member": "Si(110), with one F on each top Si atom; site 1; (*Si)(*SiF)₂SiF; bond to F", "r²SCAN+rVV10": 1.0, "HSE06-D3(BJ)": 1.0, "rev-vdW-DF2": 0.84, "RPBE": 1.03}, {"member": "Si(111), with one F on each top Si atom; site 1; (*Si)₃SiF; bond to F", "note": "Its own record lists a doubt.", "r²SCAN+rVV10": 0.56, "HSE06-D3(BJ)": 0.54, "rev-vdW-DF2": 0.53, "RPBE": 0.55}], "agreement": {"margin": 0.03, "all methods but RPBE and ωB97M-V on a cluster": {"on_each_member's_sign": {"agree": 4, "disagree": 0}, "on_each_pair's_order": {"agree": 5, "disagree": 0, "too_close_to_tell": 1}}, "all methods": {"on_each_member's_sign": {"agree": 4, "disagree": 0}, "on_each_pair's_order": {"agree": 5, "disagree": 0, "too_close_to_tell": 1}}, "HSE06-D3(BJ) against r²SCAN+rVV10": {"on_each_member's_sign": {"agree": 4, "disagree": 0}, "on_each_pair's_order": {"agree": 6, "disagree": 0}, "mean_difference": -0.0225, "mean_absolute_difference_as_percent_of_the_mean_size": 3.3, "mean_absolute_difference_in_changes_between_members_as_percent_of_their_mean_size": 7.2}, "rev-vdW-DF2 against r²SCAN+rVV10": {"on_each_member's_sign": {"agree": 4, "disagree": 0}, "on_each_pair's_order": {"agree": 5, "disagree": 0, "too_close_to_tell": 1}, "mean_difference": -0.0775, "mean_absolute_difference_as_percent_of_the_mean_size": 14.3, "mean_absolute_difference_in_changes_between_members_as_percent_of_their_mean_size": 40.3}, "RPBE against r²SCAN+rVV10": {"on_each_member's_sign": {"agree": 4, "disagree": 0}, "on_each_pair's_order": {"agree": 6, "disagree": 0}, "mean_difference": 0.0175, "mean_absolute_difference_as_percent_of_the_mean_size": 4.0, "mean_absolute_difference_in_changes_between_members_as_percent_of_their_mean_size": 13.8}, "ωB97M-V on a cluster against r²SCAN+rVV10": {"on_each_member's_sign": {"agree": 2, "disagree": 0}, "on_each_pair's_order": {"agree": 1, "disagree": 0}, "mean_difference": -0.08, "mean_absolute_difference_as_percent_of_the_mean_size": 13.7, "mean_absolute_difference_in_changes_between_members_as_percent_of_their_mean_size": 7.4}}}, {"quantity": "the largest rise on the whole way from the reactants to the products, any desorption included, in eV", "methods_and_checks": [{"for": ["Ge(100)-(2×1), with one F on each dimer atom; site 1; (*Ge)₂(*GeF)GeF; bond to F", "Si(100)-(2×1), with one F on each dimer atom; site 1; (*Si)₂(*SiF)SiF; bond to F"], "about": "Plane-wave PAW DFT on slabs in VASP 6.6.1, with no zero-point terms. A learned potential proposed the structures, r²SCAN+rVV10 converged them, and any other method is a single point on those. Where 17 saddles from the same search were set against experiments, mostly for small molecules on silicon and metals, r²SCAN+rVV10's energy from the gas was off by 0.38 eV on average (70% of their mean size), and too low in 16. Against seven measured activation energies of eliminations from silanes, halodisilanes and germanes in the gas, r²SCAN+rVV10 with zero-point terms was off by 0.18 eV on average (8%), and missed our mark on the changes between like reactions (0.28 eV off, or about 100% of their mean size). On those molecules ωB97M-V (7%) and CCSD(T) (5%) met our marks. The highest step of one atom's removal didn't predict the measured activation energies of eight whole etches of Si and SiO₂, and missed our mark. Three of those, all by halogens or their atoms, had a stage for which no path to a stable product was found, and the other five were off by 0.8 eV on average (about 80%). These checks, and any counts of repeated searches, are from calculations in our DFT code, another code. The quickest 26 of 28 steps that were searched afresh in both codes had the same sort of outcome, though in one a search found only a part of the path. Their r²SCAN+rVV10 barriers and other energies differed by a mean 0.018 eV (under 2%), and by at most 0.05 eV but for two reaction energies (0.13 and 0.28 eV), whose searches probably found different products. The other 2 weren't compared. RPBE has no dispersion term, so can put a state that dispersion binds, as it does a large adsorbed molecule, far too high. The methods' agreement is therefore also counted without it. A value “on a cluster” is a hybrid's on the slab, corrected to the named method on a cluster that is cut from it, and so isn't independent of that hybrid's."}, {"for": ["Si(110), with one F on each top Si atom; site 1; (*Si)(*SiF)₂SiF; bond to F", "Si(111), with one F on each top Si atom; site 1; (*Si)₃SiF; bond to F"], "about": "Plane-wave PAW DFT on slabs in VASP 6.6.1, with no zero-point terms. A learned potential proposed the structures, r²SCAN+rVV10 converged them, and any other method is a single point on those. Where 17 saddles from the same search were set against experiments, mostly for small molecules on silicon and metals, r²SCAN+rVV10's energy from the gas was off by 0.38 eV on average (70% of their mean size), and too low in 16. Against seven measured activation energies of eliminations from silanes, halodisilanes and germanes in the gas, r²SCAN+rVV10 with zero-point terms was off by 0.18 eV on average (8%), and missed our mark on the changes between like reactions (0.28 eV off, or about 100% of their mean size). On those molecules ωB97M-V (7%) and CCSD(T) (5%) met our marks. The highest step of one atom's removal didn't predict the measured activation energies of eight whole etches of Si and SiO₂, and missed our mark. Three of those, all by halogens or their atoms, had a stage for which no path to a stable product was found, and the other five were off by 0.8 eV on average (about 80%). These checks, and any counts of repeated searches, are from calculations in our DFT code, another code. The quickest 26 of 28 steps that were searched afresh in both codes had the same sort of outcome, though in one a search found only a part of the path. Their r²SCAN+rVV10 barriers and other energies differed by a mean 0.018 eV (under 2%), and by at most 0.05 eV but for two reaction energies (0.13 and 0.28 eV), whose searches probably found different products. The other 2 weren't compared. RPBE has no dispersion term, so can put a state that dispersion binds, as it does a large adsorbed molecule, far too high. The methods' agreement is therefore also counted without it."}], "members": [{"member": "Ge(100)-(2×1), with one F on each dimer atom; site 1; (*Ge)₂(*GeF)GeF; bond to F", "note": "Its own record lists a doubt.", "r²SCAN+rVV10": 1.18, "HSE06-D3(BJ)": 0.95, "rev-vdW-DF2": 1.14, "RPBE": 0.64, "ωB97M-V on a cluster": 0.96}, {"member": "Si(100)-(2×1), with one F on each dimer atom; site 1; (*Si)₂(*SiF)SiF; bond to F", "r²SCAN+rVV10": 1.16, "HSE06-D3(BJ)": 0.98, "rev-vdW-DF2": 1.03, "RPBE": 0.78, "ωB97M-V on a cluster": 1.07}, {"member": "Si(110), with one F on each top Si atom; site 1; (*Si)(*SiF)₂SiF; bond to F", "r²SCAN+rVV10": 1.22, "HSE06-D3(BJ)": 1.03, "rev-vdW-DF2": 1.13, "RPBE": 1.03}, {"member": "Si(111), with one F on each top Si atom; site 1; (*Si)₃SiF; bond to F", "note": "Its own record lists a doubt.", "r²SCAN+rVV10": 0.93, "HSE06-D3(BJ)": 0.75, "rev-vdW-DF2": 0.87, "RPBE": 0.78}], "agreement": {"margin": 0.03, "all methods but RPBE and ωB97M-V on a cluster": {"on_each_member's_sign": {"agree": 4, "disagree": 0}, "on_each_pair's_order": {"agree": 4, "disagree": 0, "too_close_to_tell": 2}}, "all methods": {"on_each_member's_sign": {"agree": 4, "disagree": 0}, "on_each_pair's_order": {"agree": 2, "disagree": 2, "too_close_to_tell": 2}}, "HSE06-D3(BJ) against r²SCAN+rVV10": {"on_each_member's_sign": {"agree": 4, "disagree": 0}, "on_each_pair's_order": {"agree": 5, "disagree": 0, "too_close_to_tell": 1}, "mean_difference": -0.195, "mean_absolute_difference_as_percent_of_the_mean_size": 17.4, "mean_absolute_difference_in_changes_between_members_as_percent_of_their_mean_size": 18.0}, "rev-vdW-DF2 against r²SCAN+rVV10": {"on_each_member's_sign": {"agree": 4, "disagree": 0}, "on_each_pair's_order": {"agree": 4, "disagree": 0, "too_close_to_tell": 2}, "mean_difference": -0.08, "mean_absolute_difference_as_percent_of_the_mean_size": 7.1, "mean_absolute_difference_in_changes_between_members_as_percent_of_their_mean_size": 33.7}, "RPBE against r²SCAN+rVV10": {"on_each_member's_sign": {"agree": 4, "disagree": 0}, "on_each_pair's_order": {"agree": 3, "disagree": 1, "too_close_to_tell": 2}, "mean_difference": -0.315, "mean_absolute_difference_as_percent_of_the_mean_size": 28.1, "mean_absolute_difference_in_changes_between_members_as_percent_of_their_mean_size": 152.8}, "ωB97M-V on a cluster against r²SCAN+rVV10": {"on_each_member's_sign": {"agree": 2, "disagree": 0}, "on_each_pair's_order": {"agree": 0, "disagree": 0, "too_close_to_tell": 1}, "mean_difference": -0.155, "mean_absolute_difference_as_percent_of_the_mean_size": 13.2, "mean_absolute_difference_in_changes_between_members_as_percent_of_their_mean_size": null}}}, {"quantity": "the saddle's energy from the gas, in eV", "methods_and_checks": [{"for": ["Ge(100)-(2×1), with one F on each dimer atom; site 1; (*Ge)₂(*GeF)GeF; bond to F", "Si(100)-(2×1), with one F on each dimer atom; site 1; (*Si)₂(*SiF)SiF; bond to F"], "about": "Plane-wave PAW DFT on slabs in VASP 6.6.1, with no zero-point terms. A learned potential proposed the structures, r²SCAN+rVV10 converged them, and any other method is a single point on those. Where 17 saddles from the same search were set against experiments, mostly for small molecules on silicon and metals, r²SCAN+rVV10's energy from the gas was off by 0.38 eV on average (70% of their mean size), and too low in 16. Against seven measured activation energies of eliminations from silanes, halodisilanes and germanes in the gas, r²SCAN+rVV10 with zero-point terms was off by 0.18 eV on average (8%), and missed our mark on the changes between like reactions (0.28 eV off, or about 100% of their mean size). On those molecules ωB97M-V (7%) and CCSD(T) (5%) met our marks. The highest step of one atom's removal didn't predict the measured activation energies of eight whole etches of Si and SiO₂, and missed our mark. Three of those, all by halogens or their atoms, had a stage for which no path to a stable product was found, and the other five were off by 0.8 eV on average (about 80%). These checks, and any counts of repeated searches, are from calculations in our DFT code, another code. The quickest 26 of 28 steps that were searched afresh in both codes had the same sort of outcome, though in one a search found only a part of the path. Their r²SCAN+rVV10 barriers and other energies differed by a mean 0.018 eV (under 2%), and by at most 0.05 eV but for two reaction energies (0.13 and 0.28 eV), whose searches probably found different products. The other 2 weren't compared. RPBE has no dispersion term, so can put a state that dispersion binds, as it does a large adsorbed molecule, far too high. The methods' agreement is therefore also counted without it. A value “on a cluster” is a hybrid's on the slab, corrected to the named method on a cluster that is cut from it, and so isn't independent of that hybrid's."}, {"for": ["Si(110), with one F on each top Si atom; site 1; (*Si)(*SiF)₂SiF; bond to F", "Si(111), with one F on each top Si atom; site 1; (*Si)₃SiF; bond to F"], "about": "Plane-wave PAW DFT on slabs in VASP 6.6.1, with no zero-point terms. A learned potential proposed the structures, r²SCAN+rVV10 converged them, and any other method is a single point on those. Where 17 saddles from the same search were set against experiments, mostly for small molecules on silicon and metals, r²SCAN+rVV10's energy from the gas was off by 0.38 eV on average (70% of their mean size), and too low in 16. Against seven measured activation energies of eliminations from silanes, halodisilanes and germanes in the gas, r²SCAN+rVV10 with zero-point terms was off by 0.18 eV on average (8%), and missed our mark on the changes between like reactions (0.28 eV off, or about 100% of their mean size). On those molecules ωB97M-V (7%) and CCSD(T) (5%) met our marks. The highest step of one atom's removal didn't predict the measured activation energies of eight whole etches of Si and SiO₂, and missed our mark. Three of those, all by halogens or their atoms, had a stage for which no path to a stable product was found, and the other five were off by 0.8 eV on average (about 80%). These checks, and any counts of repeated searches, are from calculations in our DFT code, another code. The quickest 26 of 28 steps that were searched afresh in both codes had the same sort of outcome, though in one a search found only a part of the path. Their r²SCAN+rVV10 barriers and other energies differed by a mean 0.018 eV (under 2%), and by at most 0.05 eV but for two reaction energies (0.13 and 0.28 eV), whose searches probably found different products. The other 2 weren't compared. RPBE has no dispersion term, so can put a state that dispersion binds, as it does a large adsorbed molecule, far too high. The methods' agreement is therefore also counted without it."}], "members": [{"member": "Ge(100)-(2×1), with one F on each dimer atom; site 1; (*Ge)₂(*GeF)GeF; bond to F", "note": "Its own record lists a doubt.", "r²SCAN+rVV10": -0.49, "HSE06-D3(BJ)": -0.39, "rev-vdW-DF2": -0.45, "RPBE": 0.12, "ωB97M-V on a cluster": -0.36}, {"member": "Si(100)-(2×1), with one F on each dimer atom; site 1; (*Si)₂(*SiF)SiF; bond to F", "r²SCAN+rVV10": 0.12, "HSE06-D3(BJ)": 0.16, "rev-vdW-DF2": 0.02, "RPBE": 0.7, "ωB97M-V on a cluster": 0.07}, {"member": "Si(110), with one F on each top Si atom; site 1; (*Si)(*SiF)₂SiF; bond to F", "r²SCAN+rVV10": 0.26, "HSE06-D3(BJ)": 0.33, "rev-vdW-DF2": 0.14, "RPBE": 0.84}, {"member": "Si(111), with one F on each top Si atom; site 1; (*Si)₃SiF; bond to F", "note": "Its own record lists a doubt.", "r²SCAN+rVV10": 0.16, "HSE06-D3(BJ)": 0.21, "rev-vdW-DF2": 0.12, "RPBE": 0.78}], "agreement": {"margin": 0.03, "all methods but RPBE and ωB97M-V on a cluster": {"on_each_member's_sign": {"agree": 3, "disagree": 0, "too_close_to_tell": 1}, "on_each_pair's_order": {"agree": 5, "disagree": 0, "too_close_to_tell": 1}}, "all methods": {"on_each_member's_sign": {"agree": 2, "disagree": 1, "too_close_to_tell": 1}, "on_each_pair's_order": {"agree": 5, "disagree": 0, "too_close_to_tell": 1}}, "HSE06-D3(BJ) against r²SCAN+rVV10": {"on_each_member's_sign": {"agree": 4, "disagree": 0}, "on_each_pair's_order": {"agree": 6, "disagree": 0}, "mean_difference": 0.065, "mean_absolute_difference_as_percent_of_the_mean_size": 25.2, "mean_absolute_difference_in_changes_between_members_as_percent_of_their_mean_size": 8.7}, "rev-vdW-DF2 against r²SCAN+rVV10": {"on_each_member's_sign": {"agree": 3, "disagree": 0, "too_close_to_tell": 1}, "on_each_pair's_order": {"agree": 5, "disagree": 0, "too_close_to_tell": 1}, "mean_difference": -0.055, "mean_absolute_difference_as_percent_of_the_mean_size": 29.1, "mean_absolute_difference_in_changes_between_members_as_percent_of_their_mean_size": 23.6}, "RPBE against r²SCAN+rVV10": {"on_each_member's_sign": {"agree": 3, "disagree": 1}, "on_each_pair's_order": {"agree": 6, "disagree": 0}, "mean_difference": 0.597, "mean_absolute_difference_as_percent_of_the_mean_size": 232.0, "mean_absolute_difference_in_changes_between_members_as_percent_of_their_mean_size": 6.6}, "ωB97M-V on a cluster against r²SCAN+rVV10": {"on_each_member's_sign": {"agree": 2, "disagree": 0}, "on_each_pair's_order": {"agree": 1, "disagree": 0}, "mean_difference": 0.04, "mean_absolute_difference_as_percent_of_the_mean_size": 29.5, "mean_absolute_difference_in_changes_between_members_as_percent_of_their_mean_size": 29.5}}}, {"quantity": "the adsorption energy, in eV", "methods_and_checks": [{"for": ["Ge(100)-(2×1), with one F on each dimer atom; site 1; (*Ge)₂(*GeF)GeF; bond to F", "Si(100)-(2×1), with one F on each dimer atom; site 1; (*Si)₂(*SiF)SiF; bond to F"], "about": "Plane-wave PAW DFT on slabs in VASP 6.6.1, with no zero-point terms. A learned potential proposed the structures, r²SCAN+rVV10 converged them, and any other method is a single point on those. Where 17 saddles from the same search were set against experiments, mostly for small molecules on silicon and metals, r²SCAN+rVV10's energy from the gas was off by 0.38 eV on average (70% of their mean size), and too low in 16. Against seven measured activation energies of eliminations from silanes, halodisilanes and germanes in the gas, r²SCAN+rVV10 with zero-point terms was off by 0.18 eV on average (8%), and missed our mark on the changes between like reactions (0.28 eV off, or about 100% of their mean size). On those molecules ωB97M-V (7%) and CCSD(T) (5%) met our marks. The highest step of one atom's removal didn't predict the measured activation energies of eight whole etches of Si and SiO₂, and missed our mark. Three of those, all by halogens or their atoms, had a stage for which no path to a stable product was found, and the other five were off by 0.8 eV on average (about 80%). These checks, and any counts of repeated searches, are from calculations in our DFT code, another code. The quickest 26 of 28 steps that were searched afresh in both codes had the same sort of outcome, though in one a search found only a part of the path. Their r²SCAN+rVV10 barriers and other energies differed by a mean 0.018 eV (under 2%), and by at most 0.05 eV but for two reaction energies (0.13 and 0.28 eV), whose searches probably found different products. The other 2 weren't compared. RPBE has no dispersion term, so can put a state that dispersion binds, as it does a large adsorbed molecule, far too high. The methods' agreement is therefore also counted without it. A value “on a cluster” is a hybrid's on the slab, corrected to the named method on a cluster that is cut from it, and so isn't independent of that hybrid's."}, {"for": ["Si(110), with one F on each top Si atom; site 1; (*Si)(*SiF)₂SiF; bond to F", "Si(111), with one F on each top Si atom; site 1; (*Si)₃SiF; bond to F"], "about": "Plane-wave PAW DFT on slabs in VASP 6.6.1, with no zero-point terms. A learned potential proposed the structures, r²SCAN+rVV10 converged them, and any other method is a single point on those. Where 17 saddles from the same search were set against experiments, mostly for small molecules on silicon and metals, r²SCAN+rVV10's energy from the gas was off by 0.38 eV on average (70% of their mean size), and too low in 16. Against seven measured activation energies of eliminations from silanes, halodisilanes and germanes in the gas, r²SCAN+rVV10 with zero-point terms was off by 0.18 eV on average (8%), and missed our mark on the changes between like reactions (0.28 eV off, or about 100% of their mean size). On those molecules ωB97M-V (7%) and CCSD(T) (5%) met our marks. The highest step of one atom's removal didn't predict the measured activation energies of eight whole etches of Si and SiO₂, and missed our mark. Three of those, all by halogens or their atoms, had a stage for which no path to a stable product was found, and the other five were off by 0.8 eV on average (about 80%). These checks, and any counts of repeated searches, are from calculations in our DFT code, another code. The quickest 26 of 28 steps that were searched afresh in both codes had the same sort of outcome, though in one a search found only a part of the path. Their r²SCAN+rVV10 barriers and other energies differed by a mean 0.018 eV (under 2%), and by at most 0.05 eV but for two reaction energies (0.13 and 0.28 eV), whose searches probably found different products. The other 2 weren't compared. RPBE has no dispersion term, so can put a state that dispersion binds, as it does a large adsorbed molecule, far too high. The methods' agreement is therefore also counted without it."}], "members": [{"member": "Ge(100)-(2×1), with one F on each dimer atom; site 1; (*Ge)₂(*GeF)GeF; bond to F", "note": "Its own record lists a doubt.", "r²SCAN+rVV10": -0.94, "HSE06-D3(BJ)": -0.8, "rev-vdW-DF2": -0.94, "RPBE": -0.32, "ωB97M-V on a cluster": -0.75}, {"member": "Si(100)-(2×1), with one F on each dimer atom; site 1; (*Si)₂(*SiF)SiF; bond to F", "r²SCAN+rVV10": -0.6, "HSE06-D3(BJ)": -0.53, "rev-vdW-DF2": -0.54, "RPBE": -0.08, "ωB97M-V on a cluster": -0.55}, {"member": "Si(110), with one F on each top Si atom; site 1; (*Si)(*SiF)₂SiF; bond to F", "r²SCAN+rVV10": -0.74, "HSE06-D3(BJ)": -0.67, "rev-vdW-DF2": -0.7, "RPBE": -0.19}, {"member": "Si(111), with one F on each top Si atom; site 1; (*Si)₃SiF; bond to F", "note": "Its own record lists a doubt.", "r²SCAN+rVV10": -0.39, "HSE06-D3(BJ)": -0.33, "rev-vdW-DF2": -0.4, "RPBE": 0.24}], "agreement": {"margin": 0.03, "all methods but RPBE and ωB97M-V on a cluster": {"on_each_member's_sign": {"agree": 4, "disagree": 0}, "on_each_pair's_order": {"agree": 6, "disagree": 0}}, "all methods": {"on_each_member's_sign": {"agree": 3, "disagree": 1}, "on_each_pair's_order": {"agree": 6, "disagree": 0}}, "HSE06-D3(BJ) against r²SCAN+rVV10": {"on_each_member's_sign": {"agree": 4, "disagree": 0}, "on_each_pair's_order": {"agree": 6, "disagree": 0}, "mean_difference": 0.085, "mean_absolute_difference_as_percent_of_the_mean_size": 12.7, "mean_absolute_difference_in_changes_between_members_as_percent_of_their_mean_size": 13.4}, "rev-vdW-DF2 against r²SCAN+rVV10": {"on_each_member's_sign": {"agree": 4, "disagree": 0}, "on_each_pair's_order": {"agree": 6, "disagree": 0}, "mean_difference": 0.0225, "mean_absolute_difference_as_percent_of_the_mean_size": 4.1, "mean_absolute_difference_in_changes_between_members_as_percent_of_their_mean_size": 14.0}, "RPBE against r²SCAN+rVV10": {"on_each_member's_sign": {"agree": 3, "disagree": 1}, "on_each_pair's_order": {"agree": 6, "disagree": 0}, "mean_difference": 0.58, "mean_absolute_difference_as_percent_of_the_mean_size": 86.9, "mean_absolute_difference_in_changes_between_members_as_percent_of_their_mean_size": 22.3}, "ωB97M-V on a cluster against r²SCAN+rVV10": {"on_each_member's_sign": {"agree": 2, "disagree": 0}, "on_each_pair's_order": {"agree": 1, "disagree": 0}, "mean_difference": 0.12, "mean_absolute_difference_as_percent_of_the_mean_size": 15.6, "mean_absolute_difference_in_changes_between_members_as_percent_of_their_mean_size": 41.2}}}, {"quantity": "the reaction energy, in eV", "methods_and_checks": [{"for": ["Ge(100)-(2×1), with one F on each dimer atom; site 1; (*Ge)₂(*GeF)GeF; bond to F", "Si(100)-(2×1), with one F on each dimer atom; site 1; (*Si)₂(*SiF)SiF; bond to F"], "about": "Plane-wave PAW DFT on slabs in VASP 6.6.1, with no zero-point terms. A learned potential proposed the structures, r²SCAN+rVV10 converged them, and any other method is a single point on those. Where 17 saddles from the same search were set against experiments, mostly for small molecules on silicon and metals, r²SCAN+rVV10's energy from the gas was off by 0.38 eV on average (70% of their mean size), and too low in 16. Against seven measured activation energies of eliminations from silanes, halodisilanes and germanes in the gas, r²SCAN+rVV10 with zero-point terms was off by 0.18 eV on average (8%), and missed our mark on the changes between like reactions (0.28 eV off, or about 100% of their mean size). On those molecules ωB97M-V (7%) and CCSD(T) (5%) met our marks. The highest step of one atom's removal didn't predict the measured activation energies of eight whole etches of Si and SiO₂, and missed our mark. Three of those, all by halogens or their atoms, had a stage for which no path to a stable product was found, and the other five were off by 0.8 eV on average (about 80%). These checks, and any counts of repeated searches, are from calculations in our DFT code, another code. The quickest 26 of 28 steps that were searched afresh in both codes had the same sort of outcome, though in one a search found only a part of the path. Their r²SCAN+rVV10 barriers and other energies differed by a mean 0.018 eV (under 2%), and by at most 0.05 eV but for two reaction energies (0.13 and 0.28 eV), whose searches probably found different products. The other 2 weren't compared. RPBE has no dispersion term, so can put a state that dispersion binds, as it does a large adsorbed molecule, far too high. The methods' agreement is therefore also counted without it. A value “on a cluster” is a hybrid's on the slab, corrected to the named method on a cluster that is cut from it, and so isn't independent of that hybrid's."}, {"for": ["Si(110), with one F on each top Si atom; site 1; (*Si)(*SiF)₂SiF; bond to F", "Si(111), with one F on each top Si atom; site 1; (*Si)₃SiF; bond to F"], "about": "Plane-wave PAW DFT on slabs in VASP 6.6.1, with no zero-point terms. A learned potential proposed the structures, r²SCAN+rVV10 converged them, and any other method is a single point on those. Where 17 saddles from the same search were set against experiments, mostly for small molecules on silicon and metals, r²SCAN+rVV10's energy from the gas was off by 0.38 eV on average (70% of their mean size), and too low in 16. Against seven measured activation energies of eliminations from silanes, halodisilanes and germanes in the gas, r²SCAN+rVV10 with zero-point terms was off by 0.18 eV on average (8%), and missed our mark on the changes between like reactions (0.28 eV off, or about 100% of their mean size). On those molecules ωB97M-V (7%) and CCSD(T) (5%) met our marks. The highest step of one atom's removal didn't predict the measured activation energies of eight whole etches of Si and SiO₂, and missed our mark. Three of those, all by halogens or their atoms, had a stage for which no path to a stable product was found, and the other five were off by 0.8 eV on average (about 80%). These checks, and any counts of repeated searches, are from calculations in our DFT code, another code. The quickest 26 of 28 steps that were searched afresh in both codes had the same sort of outcome, though in one a search found only a part of the path. Their r²SCAN+rVV10 barriers and other energies differed by a mean 0.018 eV (under 2%), and by at most 0.05 eV but for two reaction energies (0.13 and 0.28 eV), whose searches probably found different products. The other 2 weren't compared. RPBE has no dispersion term, so can put a state that dispersion binds, as it does a large adsorbed molecule, far too high. The methods' agreement is therefore also counted without it."}], "members": [{"member": "Ge(100)-(2×1), with one F on each dimer atom; site 1; (*Ge)₂(*GeF)GeF; bond to F", "note": "Its own record lists a doubt. It's to the lowest product found. The path's own is +0.24 eV in r²SCAN+rVV10.", "r²SCAN+rVV10": 0.18, "HSE06-D3(BJ)": 0.09, "rev-vdW-DF2": 0.13, "RPBE": 0.26}, {"member": "Si(100)-(2×1), with one F on each dimer atom; site 1; (*Si)₂(*SiF)SiF; bond to F", "r²SCAN+rVV10": 0.56, "HSE06-D3(BJ)": 0.45, "rev-vdW-DF2": 0.49, "RPBE": 0.63, "ωB97M-V on a cluster": 0.52}, {"member": "Si(110), with one F on each top Si atom; site 1; (*Si)(*SiF)₂SiF; bond to F", "r²SCAN+rVV10": 0.48, "HSE06-D3(BJ)": 0.37, "rev-vdW-DF2": 0.43, "RPBE": 0.62}, {"member": "Si(111), with one F on each top Si atom; site 1; (*Si)₃SiF; bond to F", "note": "Its own record lists a doubt.", "r²SCAN+rVV10": 0.53, "HSE06-D3(BJ)": 0.42, "rev-vdW-DF2": 0.46, "RPBE": 0.62}], "agreement": {"margin": 0.03, "all methods but RPBE and ωB97M-V on a cluster": {"on_each_member's_sign": {"agree": 4, "disagree": 0}, "on_each_pair's_order": {"agree": 4, "disagree": 0, "too_close_to_tell": 2}}, "all methods": {"on_each_member's_sign": {"agree": 4, "disagree": 0}, "on_each_pair's_order": {"agree": 3, "disagree": 0, "too_close_to_tell": 3}}, "HSE06-D3(BJ) against r²SCAN+rVV10": {"on_each_member's_sign": {"agree": 4, "disagree": 0}, "on_each_pair's_order": {"agree": 5, "disagree": 0, "too_close_to_tell": 1}, "mean_difference": -0.105, "mean_absolute_difference_as_percent_of_the_mean_size": 24.0, "mean_absolute_difference_in_changes_between_members_as_percent_of_their_mean_size": 5.0}, "rev-vdW-DF2 against r²SCAN+rVV10": {"on_each_member's_sign": {"agree": 4, "disagree": 0}, "on_each_pair's_order": {"agree": 4, "disagree": 0, "too_close_to_tell": 2}, "mean_difference": -0.06, "mean_absolute_difference_as_percent_of_the_mean_size": 13.7, "mean_absolute_difference_in_changes_between_members_as_percent_of_their_mean_size": 6.7}, "RPBE against r²SCAN+rVV10": {"on_each_member's_sign": {"agree": 4, "disagree": 0}, "on_each_pair's_order": {"agree": 3, "disagree": 0, "too_close_to_tell": 3}, "mean_difference": 0.095, "mean_absolute_difference_as_percent_of_the_mean_size": 21.7, "mean_absolute_difference_in_changes_between_members_as_percent_of_their_mean_size": 18.5}}}]}